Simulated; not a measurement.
{"formula": "C13H13O5PW", "space_group": "P-1", "property": "relaxed structure and formation energy", "method": {"name": "r²SCAN+rVV10", "program": "dft", "known_error": "On molecular and organic crystals with hydrogen in our tests, none with a Hubbard U, it put 14 formation energies 0.1 eV per atom below their measured enthalpies, and made volumes 5% too small, on average. Its competing phases and elements may have used any of our builds. Put on one zero, their energies agreed within 0.13 meV per atom in nine of ten, but about one magnetic run in fifty ended in another state."}, "notes": ["The values with spin–orbit coupling rest on a further run, with no atom moved. All the others leave it out.", "The hull is built from a list of measured and predicted phases of these elements, in the same method. Most of those were relaxed by a learned potential and then loosely by DFT, which in a few left the potential's cell as it was.", "In our tests the cohesive energies of 22 transition metals missed by 0.4 eV per atom on average, and a compound carries its elements' errors in proportion.", "The formation energy leaves out zero-point energy, which matters with so much hydrogen.", "The cohesive energy is relative to free atoms, and not to free molecules.", "An organic compound can lie far above the hull and still keep, since its bonds change only over high barriers.", "The groups are judged by their atoms' distances, and leave out bonds to metals.", "A label such as H1 counts that element's sites, in the structure's order.", "The formation energy is relative to bcc W, H₂ molecules, graphite, black P (measured enthalpies usually start from red P or else from white P, which lies higher) and O₂ molecules.", "Our list of phases has no other structure of this formula, so none was compared.", "In a crystal of molecules, the gap in r²SCAN+rVV10 was typically 35 to 45% narrower than by G₀W₀ in our tests."], "structure": {"cell": {"a": 6.489, "b": 8.662, "c": 13.147, "alpha": 71.82, "beta": 85.48, "gamma": 79.98}, "sites": [["W", "2i", 0.1973, 0.4833, 0.3149], ["H", "2i", 0.0039, 0.8583, 0.9349], ["H", "2i", 0.0757, 0.0324, 0.8355], ["H", "2i", 0.1031, 0.0435, 0.4023], ["H", "2i", 0.123, 0.7487, 0.7833], ["H", "2i", 0.2796, 0.8556, 0.042], ["H", "2i", 0.3072, 0.0487, 0.482], ["H", "2i", 0.2975, 0.6012, 0.9718], ["H", "2i", 0.32, 1.0068, 0.6827], ["H", "2i", 0.3553, 0.0291, 0.9438], ["H", "2i", 0.348, 0.9169, 0.3997], ["H", "2i", 0.3725, 0.259, 0.0209], ["H", "2i", 0.3722, -0.0023, 0.1986], ["H", "2i", 0.4816, 0.5763, 0.8692], ["C", "2i", 0.06, 0.6217, 0.6233], ["C", "2i", 0.0617, 0.6865, 0.3475], ["C", "2i", 0.0614, 0.5542, 0.1692], ["C", "2i", 0.1348, 0.9086, 0.8861], ["C", "2i", 0.2355, 0.7951, 0.8191], ["C", "2i", 0.272, 0.0365, 0.4052], ["C", "2i", 0.3176, 0.9064, 0.9567], ["C", "2i", 0.3276, 0.395, 0.4618], ["C", "2i", 0.3857, 0.8919, 0.7399], ["C", "2i", 0.3823, 0.6663, 0.9011], ["C", "2i", 0.4326, 0.1107, 0.1899], ["C", "2i", 0.449, 0.5985, 0.2527], ["C", "2i", 0.4987, 0.2088, 0.0777], ["P", "2i", 0.3587, 0.2045, 0.2972], ["O", "2i", 0.0161, 0.197, 0.6305], ["O", "2i", 0.0222, 0.4097, 0.9106], ["O", "2i", 0.2073, 0.6792, 0.5894], ["O", "2i", 0.3983, 0.3417, 0.5453], ["O", "2i", 0.4152, 0.3297, 0.7815]], "relaxed_in": "r²SCAN+rVV10", "before_relaxation": {"source": "a measured one from the Crystallography Open Database", "space_group": "P-1", "cell": {"a": 6.575, "b": 8.818, "c": 13.367, "alpha": 72.25, "beta": 85.6, "gamma": 79.43}, "sites": [["W", "2i", 0.198, 0.4744, 0.3148], ["H", "2i", 0.021, 0.8634, 0.9292], ["H", "2i", 0.0855, 0.0174, 0.8394], ["H", "2i", 0.1273, 0.0382, 0.3931], ["H", "2i", 0.1424, 0.7489, 0.7876], ["H", "2i", 0.282, 0.8655, 0.0293], ["H", "2i", 0.3025, 0.0451, 0.4676], ["H", "2i", 0.316, 0.611, 0.9626], ["H", "2i", 0.3228, 0.9984, 0.6923], ["H", "2i", 0.3483, 0.0179, 0.939], ["H", "2i", 0.3525, 0.9326, 0.3918], ["H", "2i", 0.3859, 0.251, 0.0278], ["H", "2i", 0.3892, 0.0039, 0.1972], ["H", "2i", 0.4817, 0.5941, 0.8684], ["C", "2i", 0.0557, 0.6266, 0.623], ["C", "2i", 0.0624, 0.6764, 0.3463], ["C", "2i", 0.0648, 0.5469, 0.1713], ["C", "2i", 0.1371, 0.9073, 0.8851], ["C", "2i", 0.2403, 0.7951, 0.8192], ["C", "2i", 0.2757, 0.0352, 0.3989], ["C", "2i", 0.3166, 0.9076, 0.9536], ["C", "2i", 0.3279, 0.3926, 0.4592], ["C", "2i", 0.3854, 0.892, 0.7409], ["C", "2i", 0.3889, 0.6707, 0.8994], ["C", "2i", 0.4337, 0.1095, 0.1895], ["C", "2i", 0.445, 0.5878, 0.2544], ["C", "2i", 0.4997, 0.2052, 0.0795], ["P", "2i", 0.3592, 0.2021, 0.2954], ["O", "2i", 0.0161, 0.2068, 0.6347], ["O", "2i", 0.0171, 0.4123, 0.9079], ["O", "2i", 0.2005, 0.6819, 0.5884], ["O", "2i", 0.3986, 0.3453, 0.5412], ["O", "2i", 0.4238, 0.3411, 0.7786]]}}, "values": {"formation_energy_eV_per_atom": -0.295, "energy_above_hull_meV_per_atom": 324, "cohesive_energy_eV_per_atom": 5.05, "band_gap_eV": 3.07, "gap_is_direct": true, "least_direct_gap_eV": 3.07, "density_g_per_cm3": 2.23, "volume_Å3_per_atom": 10.47, "magnetic_order": "none", "formation_energy_with_spin_orbit_eV_per_atom": -0.293, "band_gap_with_spin_orbit_eV": 3.03, "least_direct_gap_with_spin_orbit_eV": 3.03, "covalent_groups_of_non_metals_per_formula_unit": {"C8H13P": 1, "CO": 5}, "dimensions_of_bonding": 0, "is_polar": false, "nearest_neighbours_Å": {"H–C": 1.08, "C–O": 1.15, "C–P": 1.82, "W–C": 1.98}, "neighbours": {"W": "5 C (1 at 1.98, 1 at 2.03 and 3 at 2.04 Å) and 1 P at 2.53 Å [WC₅P octahedron, angles 84 to 96°]", "H1, H2, H3, H4, H5, H6, H7, H8, H9, H10, H11, H12 and H13": "1 C at 1.08 to 1.09 Å", "C1, C2, C3, C8 and C12": "1 O at 1.15 to 1.16 Å and 1 W at 1.98 to 2.04 Å (O–C–W 177 to 179°)", "C4, C7 and C10": "2 H at 1.09 Å (108 to 109° apart) and 2 C at 1.53 to 1.56 Å (C–C–C 95 to 103°)", "C5 and C13": "1 H at 1.09 Å and 3 C at 1.52 to 1.55 Å", "C6": "3 H at 1.09 Å and 1 P at 1.82 Å", "C9 and C11": "1 H at 1.08 to 1.09 Å, 2 C at 1.52 to 1.55 Å (C–C–C 104°) and 1 P at 1.82 to 1.83 Å", "P": "3 C (2 at 1.82 and 1 at 1.83 Å) and 1 W at 2.53 Å", "O1, O2, O3, O4 and O5": "1 C at 1.15 to 1.16 Å"}, "lowest_mixture_of_other_formulas": [{"formula": "CH4", "space_group": "I-43m", "share_of_atoms": 0.492, "formation_energy_eV_per_atom": -0.258, "structure_is_from": "the Materials Project"}, {"formula": "C", "share_of_atoms": 0.295}, {"formula": "WPO5", "space_group": "Pnma", "share_of_atoms": 0.212, "formation_energy_eV_per_atom": -2.32, "structure_is_from": "the Materials Project"}], "energy_above_that_mixture_meV_per_atom": 324}, "measured": ["Measured at 103 K: a = 6.575 Å, b = 8.818 Å, c = 13.367 Å, α = 72.25°, β = 85.60° and γ = 79.43° (Ho et al., Organometallics, 2012; COD 4079508). The relaxed volume is 4.7% smaller. In the measured cell, the relaxed fractional coordinates put every atom but H within 0.12 Å of its measured place, and every H within 0.21 Å. A measured place of H is often rough, above all where it was found with X-rays, which hardly see H and put it too near the atom that it is bonded to."], "notes_on_the_results": {"notes": ["DFT reaches this structure both by itself and after a learned potential has taken the relaxation's first steps. No distortion of lower symmetry was looked for, except any that an order of spins or orbitals brings, so the crystal may be unstable against one.", "The strongest bonds, judged by their lengths, form separate WH₁₃C₁₃PO₅ groups, and the shortest contact between those is H–O at 2.33 Å. Between atoms other than H it is O–O at 2.96 Å.", "No moments survive from a start with parallel spins.", "The band gap is direct, at Γ. The conduction bands are as low at a point near k = (0, 0.3, 0), to within 0.01 eV. Here k is in the reciprocal axes of the conventional cell."]}, "run_times": {"relaxation_and_ground_state": ["The learned potential PET-MAD, first guess at the structure, which DFT may not use (66 atoms): 37 s on 4 vCPUs (Intel Xeon).", "r²SCAN+rVV10 single point, 3 runs (66 atoms): from 9 s (12 k-points) to 17 s (18 k-points, spin-polarised) on 16 vCPUs (AMD EPYC), summing to 40 s.", "r²SCAN+rVV10 relaxation, 4 runs (66 atoms): from 23 s (72 k-points, 2 steps) to 82 s (18 k-points, 13 steps) on 16 vCPUs, summing to 2.8 min.", "r²SCAN+rVV10 single point with band energies, 2 runs (66 atoms, 18 k-points): 27 s (bands at 94 k-points) and 29 s (bands at 59 k-points) on 16 vCPUs (AMD EPYC).", "r²SCAN+rVV10+SOC single point with band energies (66 atoms, 12 k-points, bands at 12 k-points): 23 s on 16 vCPUs (AMD EPYC).", "Together these used 79 vCPU-minutes."]}}